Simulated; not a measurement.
{"formula": "SrPdCl6", "space_group": "R-3m", "property": "band gap under pressure", "method": {"name": "r²SCAN+rVV10, from cells of slightly less and more volume with the shape and atoms relaxed, at 0 K", "program": "dft", "known_error": "In our tests of r²SCAN on nine mostly stiff crystals without moments, the gap's dE/d ln V was on average 1.0 eV from the measured one and its dE/dP 7 meV per GPa, though a soft crystal's error per GPa can be many times that."}, "notes": ["Its molecules, chains or layers are only weakly bound to one another, so the modulus, and any slope per GPa, is rough."], "caution": "The crystal's structure or ground state is in some doubt; see the notes after the results.", "structure": {"cell": {"a": 9.48, "c": 7.606}, "sites": [["Sr", "3a", 0, 0, 0], ["Pd", "3b", 0, 0, 0.5], ["Cl", "18h", 0.1136, 0.8864, 0.6817]], "relaxed_in": "r²SCAN+rVV10", "starting_structure": "a calculated one, made by putting other elements into a structure from the Materials Project or the Crystallography Open Database and relaxing it with the learned potential PET-OMat"}, "values": {"gap_slope_with_pressure_meV_per_GPa": -117, "gap_slope_with_log_volume_eV": 1.84, "least_direct_gap_slope_with_log_volume_eV": 2.06, "hydrostatic_bulk_modulus_GPa": 15.7}, "ground_state": {"method": "r²SCAN+rVV10", "program": "dft", "energy_above_hull_meV_per_atom": 64, "band_gap_eV": 0.86, "magnetic_order": "none"}, "notes_on_the_results": {"notes": ["With 2% less and more volume (steps of 0.02 in ln V), and the shape and atoms relaxed, the pressure changes by +0.37 and −0.26 GPa, which is a bulk modulus of 15.7 GPa. Each 1% of volume changes a by 0.62% and c by −0.25%.", "The r²SCAN+rVV10 gap changes by −36 meV when squeezed and by +37 meV when stretched, so dE/d ln V is 1.84 eV and dE/dP is −117.1 meV per GPa.", "The least direct gap changes by −41 meV when squeezed and by +41 meV when stretched, so its dE/d ln V is 2.06 eV and its dE/dP is −131.4 meV per GPa.", "The remaining notes are on the crystal's structure and ground state.", "The crystal's relaxation moved far from the starting structure.", "The crystal lies 64 meV per atom above another structure of this formula, one from Alexandria in space group C2/c.", "In our tests on compounds of Rh, Ir, Pd, Pt or Au with oxygen or a halogen, so narrow a gap in r²SCAN+rVV10 was typically 45 to 65% narrower than HSE06's, which may itself be too wide."]}, "run_times": {"this_property": ["r²SCAN+rVV10 relaxation in a fixed cell, 5 runs (8 atoms, 6×6×6 k-mesh): from 5 s (3 steps) to 8 s (2 steps) on 16 vCPUs, summing to 30 s.", "r²SCAN+rVV10 single point with band energies, 3 runs (8 atoms, bands at 31 k-points): from 12 s (144 k-points) to 15 s (5×5×5 k-mesh) on 4 vCPUs (Intel Xeon), summing to 42 s.", "Together these used 11 vCPU-minutes."]}}